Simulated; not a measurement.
{"formula": "Mg2Ni5B2As", "space_group": "P4/mbm", "property": "Bader charges", "method": {"name": "r²SCAN, with Bader's analysis of the density", "program": "our DFT code", "known_error": "In our tests on over 100 crystals, our DFT code's and VASP's mean charges of an element differed by 0.01 e in the median, and by about 0.3 e at most, in perchlorates, where our DFT code's match a calculation with all the electrons."}, "notes": ["Sites are numbered by element in the order of the structure's list, and are given only where an element's atoms differ by 0.05 e or more.", "A Bader charge is not an oxidation state: in a salt it's usually smaller, and in an alloy it also counts how the atoms share the space.", "Our own script averages the atoms' charges, and gives any maximum of the density on a bond between two like atoms of a non-metal or metalloid to those atoms.", "Electrons between the atoms, as in an electride, count as an atom's unless the density has a maximum there."], "structure": {"cell": {"a": 8.621, "c": 2.967}, "sites": [["Mg", "4g", 0.1755, 0.6755, 0], ["Ni", "2c", 0, 0.5, 0.5], ["Ni", "8j", 0.0694, 0.2218, 0.5], ["B", "4g", 0.3802, 0.8802, 0], ["As", "2a", 0, 0, 0]], "relaxed_in": "r²SCAN", "starting_structure": "a calculated one from the Alexandria database"}, "values": {"mean_charges_e": {"Mg": 1.63, "Ni": -0.35, "B": -0.5, "As": -0.49}, "charges_of_unlike_sites_e": {"Ni1": -0.42, "Ni2": -0.34}, "mean_basin_volumes_Å3": {"Mg": 5.1, "Ni": 13.1, "B": 9.0, "As": 16.8}}, "ground_state": {"method": "r²SCAN", "program": "our DFT code", "energy_above_hull_meV_per_atom": 110, "magnetic_order": "none"}, "run_times": {"this_property": ["Our DFT code, r²SCAN single point with Bader charges (20 atoms, 384 k-points): 1.7 min on 4 vCPUs (Intel Xeon)."]}}